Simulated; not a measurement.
{"formula": "CsNaP3", "space_group": "Fmmm", "property": "band gap", "method": {"name": "HSE06, without phonons or spin–orbit coupling, but for the values that name the coupling", "program": "dft", "known_error": "In our tests on 27 semiconductors to which it gave under 1 eV, HSE06 missed the measured gap by 0.2 eV on average."}, "notes": ["Coordinates of k are in the reciprocal axes of the conventional cell."], "structure": {"cell": {"a": 7.841, "b": 8.994, "c": 16.05}, "sites": [["Cs", "8f", 0.25, 0.25, 0.25], ["Na", "8h", 0, 0.2434, 0], ["P", "8i", 0, 0, 0.3701], ["P", "16n", 0.2427, 0, 0.4328]], "relaxed_in": "r²SCAN+rVV10", "starting_structure": "a calculated one from the Open Quantum Materials Database"}, "values": {"band_gap_eV": 0.57, "gap_type": "indirect", "valence_top_at": "zone-boundary point k = (0, 1, 0)", "conduction_bottom_at": "Γ", "least_direct_gap_eV": 1.13, "least_direct_gap_at": "zone-boundary point k = (0, 1, 0)", "band_gap_with_spin_orbit_eV": 0.57}, "ground_state": {"method": "r²SCAN+rVV10", "program": "dft", "energy_above_hull_meV_per_atom": 61, "band_gap_eV": 0.23, "magnetic_order": "none"}, "notes_on_the_results": {"notes": ["Spin–orbit coupling doesn't change the gap in r²SCAN on this structure, and so is taken not to change HSE06's."]}, "run_times": {"this_property": ["HSE06 single point with band energies (10 atoms, 63 k-points, bands at 6 k-points): 17 s on 16 vCPUs (Intel Xeon).", "r²SCAN single point, 2 runs (10 atoms): 9 s (32 k-points) and 16 s (147 k-points) on 4 vCPUs (Intel Xeon).", "r²SCAN single point with band energies (10 atoms, 96 k-points, bands at 88 k-points): 9 s on 16 vCPUs (Intel Xeon).", "r²SCAN single point with band energies (10 atoms, 96 k-points, bands at 15 k-points): 17 s on 4 vCPUs (Intel Xeon).", "r²SCAN+SOC single point with band energies (10 atoms, 63 k-points, with a search for the band edges over many further k-points): 11 s on 16 vCPUs (Intel Xeon).", "Together these used 13 vCPU-minutes.", "Of these, the runs added for a study of the band edges with spin–orbit coupling (methods run: r²SCAN, r²SCAN+SOC) used 8.1 vCPU-minutes.", "A calculation may also rest on runs that weren't added for it."]}}